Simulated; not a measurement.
{"formula": "YbTi2Al20", "space_group": "Fd-3m", "property": "optical response and colour of a metal", "method": {"name": "r²SCAN", "program": "dft", "known_error": "In our tests on 21 metals, its reflectance near 633 nm missed the measured one by 4 percentage points in the median, but by 19 to 28 in copper, TiN and AuAl₂, and in an earlier test by 38 in VN."}, "notes": ["The spectrum is that of independent particles, without local fields or spin–orbit coupling. The free electrons' damping isn't calculated, but taken as 0.1 eV. The transitions between bands are smeared by 0.1 eV, and their lifetimes, which would smooth peaks and dips, are left out.", "A reflectance is a flat surface's at normal incidence, and the colour is that of its mirror reflection in daylight. They and ε are means over polarisations. The film is free-standing and has that mean ε, and the sunlight is AM1.5G. The sphere is far smaller than the wavelength, and a value for a range is a mean over photon energy.", "Correlation, which makes the electrons of a narrow f band heavier, is left out, so the real plasma energies are probably lower. r²SCAN misplaces the f levels of Yb, so the transitions from or to them are unreliable.", "The lowest plasmon is taken as the first energy at which ε₁ rises through zero with an ε₂ under 2, or under 5 if that zero is sharp. The strongest peak of energy loss can lie far higher. Over 8 eV ε₁ often grazes zero, so the plasmon can be many eV wide, and another zero could have counted. Its energy hasn't been tested against measurement.", "The remaining notes are on the crystal's structure and ground state.", "r²SCAN binds trivalent Yb too weakly, by about 0.6 eV for each Yb atom beyond its usual error, and divalent YbCl₂ by 0.4, in our tests against measurement. It also puts Yb's filled 4f levels too high, which narrows the gap of a compound of divalent Yb or closes it."], "values": {"unscreened_plasma_energy_of_free_electrons_eV": 2.79, "lowest_plasmon_eV": 15.97, "interband_onset_eV": null, "reflectance_percent": {"450 nm": 69, "550 nm": 70, "633 nm": 71, "650 nm": 71}, "permittivity_at_633_nm": {"ε1": -15, "ε2": 34}, "interband_ε2": {"0.5 eV": 128, "0.75 eV": 131, "1 eV": 99, "1.25 eV": 68, "1.5 eV": 47, "2 eV": 33, "3 eV": 17, "5 eV": 7.2}, "plasmonic_quality_−ε1/ε2_at_633_nm": 0.46, "colour_CIELAB": {"L*": 87, "a*": 0, "b*": 1, "C*": 1}, "sunlight_absorbed_by_an_opaque_piece_percent": 27, "daylight_through_a_10_nm_film_percent": 12, "absorption_of_a_small_sphere_in_water_um2_per_um3": {"400 to 700 nm": 9.3, "700 to 1350 nm": 2.3}, "mean_interband_ε2_from_800_to_2500_nm": 94}, "structure": {"origin_choice": 2, "cell": {"a": 14.552}, "sites": [["Yb", "8a", 0.125, 0.125, 0.125], ["Ti", "16d", 0.5, 0.5, 0.5], ["Al", "16c", 0, 0, 0], ["Al", "48f", 0.4864, 0.125, 0.125], ["Al", "96g", 0.0596, 0.0596, 0.3245]], "relaxed_in": "r²SCAN", "starting_structure": "a measured one from the Crystallography Open Database"}, "ground_state": {"method": "r²SCAN", "program": "dft", "energy_above_hull_meV_per_atom": 0, "magnetic_order": "none"}, "notes_on_the_results": {"notes": ["The mean ε₁ first rises through zero at 0.46 eV, but with an ε₂ of 147 that is too damped to count as a plasmon. The lowest zero that is sharp, or has little loss, is the plasmon at 15.97 eV.", "The mean ε₂ of the transitions between bands is already over 1 at 0.3 eV, the lowest energy that is looked at, so no onset is given. A clear window, in which it stays under 1 just above the plasmon, is looked for only where the plasmon lies under 5 eV.", "The absorption of a small sphere of it in water has no strong, clear peak between 0.5 and 5 eV, but rises to 42 μm² per μm³ by 5 eV. The sphere's plasmon needs ε₁ near −3.5 and a small ε₂."]}, "run_times": {"this_property": ["r²SCAN single point with independent-particle optics (46 atoms, 5×5×5 k-mesh, 366 bands, k·p interpolation between the k-points): 62 s on 16 vCPUs (AMD EPYC)."]}}